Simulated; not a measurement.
{"formula": "CeAuGe", "space_group": "P6_3mc", "property": "surface energy and work function", "of": {"face": "(0 0 0 1)", "terminations": ["half a plane of Ce, with Au at 1.90 Å beneath it as cut", "half a plane of Ce, with Ge at 1.82 Å beneath it as cut"]}, "method": {"name": "r²SCAN on a slab", "program": "dft"}, "notes": ["The cut leaves half of one plane on each side, and a face that ends in a whole plane can have very different values.", "The cut breaks 17.3 Ce–Au (3.20 to 3.35 Å) and 17.3 Ce–Ge (3.16 to 3.40 Å) bonds per nm², for the two new faces together.", "The slab's two sides differ, so its energy and stress are their means, and any pair of numbers is in the order of the terminations.", "The slab is bare and stoichiometric. A learned potential (PET-OMat) chose its cut and starting positions, from which r²SCAN relaxed it, with its middle held.", "The values leave out spin–orbit coupling.", "The remaining notes are on the crystal's structure and ground state.", "r²SCAN leaves the 4f electron of trivalent Ce at the Fermi level, which can make an insulator a metal. A partly filled 4f shell has several states in r²SCAN, and a calculation can end in one that is up to 0.1 eV per atom above the lowest.", "r²SCAN can give a metal moments that are too large, or that the real one lacks, and can choose the wrong order."], "caution": "Some of these results are doubtful; see the notes after them.", "values": {"mean_surface_energy_J_per_m2": null, "work_function_eV": null}, "structure": {"cell": {"a": 4.47, "c": 8.046}, "sites": [["Ce", "2a", 0, 0, 0], ["Au", "2b", "1/3", "2/3", 0.2355], ["Ge", "2b", "1/3", "2/3", 0.7744]], "relaxed_in": "r²SCAN", "starting_structure": "a measured one from the Crystallography Open Database", "slab": {"atoms": 24, "thickness_A": 16.1, "surface_cell": {"a": 4.47, "b": 7.74, "gamma": 90.0}}}, "ground_state": {"method": "r²SCAN", "program": "dft", "energy_above_hull_meV_per_atom": 0, "magnetic_order": "antiferromagnetic", "kind_of_order_is_decided_in_this_method": false}, "notes_on_the_results": {"notes": ["Those differ slightly, which adds to the error of any difference between the runs, and can by itself fail a check.", "The slab, or the cell that it's set against, may not have kept the crystal's state of spins and orbitals. So its figures are unreliable, and none is given as a value.", "The remaining notes are on the crystal's structure and ground state.", "The magnetic order is undecided, since the states that were compared may fill their orbitals differently.", "Spin–orbit coupling takes the ground state's density of states at the Fermi level from 0.08 to 0.22 per eV per atom."], "on_the_method": {"known_error": "None applies, since it gives no value."}}, "run_times": {"this_property": ["The learned potential PET-OMat, first guess at the structure, which DFT may not use (12 atoms): 10 s on 4 vCPUs (AMD EPYC).", "The learned potential PET-OMat, screening and relaxations of candidate slabs, 3 runs (at most 96 atoms): from 48 s (1 face) to 4.1 min (13 faces) on 16 vCPUs, summing to 5.9 min.", "r²SCAN relaxation in a fixed cell, with its SCF unconverged, 6 runs (spin-polarised, cell with vacuum): from 16 min (24 atoms, 45 k-points) to 2.7 h (48 atoms, 20 k-points) on 16 vCPUs (AMD EPYC), summing to 5.7 h.", "r²SCAN relaxation in a fixed cell, 4 runs (24 atoms, spin-polarised, cell with vacuum): from 64 min (45 k-points, 8 steps) to 1.8 h (36 k-points, 7 steps) on 32 vCPUs (AMD EPYC), summing to 5.3 h.", "r²SCAN single point, with its SCF unconverged, 3 runs (24 atoms, spin-polarised, cell with vacuum): from 47 min (91 k-points) to 52 min (65 k-points) on 16 vCPUs, summing to 2.5 h.", "r²SCAN single point, 3 runs (24 atoms, spin-polarised, cell with vacuum): from 47 min (65 k-points) to 87 min (91 k-points) on 32 vCPUs, summing to 3.4 h.", "r²SCAN single point (24 atoms, 91 k-points, spin-polarised, cell with vacuum): 41 min on 16 vCPUs (AMD EPYC).", "r²SCAN single point, 3 runs (12 atoms, spin-polarised): from 47 s (819 k-points) to 87 s (780 k-points) on 16 vCPUs (AMD EPYC), summing to 3.3 min.", "r²SCAN relaxation in a fixed cell, out of memory (48 atoms, 20 k-points, spin-polarised, cell with vacuum): 4 s on 32 vCPUs (AMD EPYC).", "Together these used 423 vCPU-hours.", "These runs were for 5 cuts of its faces together."]}}